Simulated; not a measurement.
{"formula": "LiLa2IrO6", "space_group": "P2_1/c", "property": "surface energy and band edges", "of": {"face": "(0 1 1)", "terminations": ["half a plane of Li, with O at 0.83 Å beneath it as cut", "half a plane of Li, with O at 0.82 Å beneath it as cut"]}, "method": {"name": "r²SCAN on a slab, with HSE06 for the band edges that are marked so", "program": "dft", "known_error": "Magnets with a gap are untested, and on ten faces of other crystals ionisation energies were on average 0.8 eV too low in r²SCAN and 0.4 eV off in HSE06, and up to 1.7 and 1.1 too low."}, "notes": ["The slab was started in the crystal's magnetic order, and no other was tried at the face.", "The band edges are the crystal's own, and leave out the face's states in the gap, which either side may hold.", "The moments are sizes, for each element's outermost atoms, however deep those lie. Each is within a sphere whose radius is about 0.4 of its atom's shortest bond, so a change in that bond at the face changes the value by that alone.", "The cut leaves half of one plane on each side, and a face that ends in a whole plane can have very different values.", "The cut breaks 14.9 La–O (2.48 to 2.78 Å) and 11.2 Li–O (2.07 to 2.13 Å) bonds per nm², for the two new faces together.", "The slab's two sides differ, so its energy and stress are their means, and any pair of numbers is in the order of the terminations.", "The slab's atoms weren't shaken in DFT, so any distortion that orders the orbitals at the face may have been missed. In our tests with a U on six faces whose ions have a choice of orbitals, shaking lowered two surface energies, by 12 and 23%.", "The slab is bare and stoichiometric. A learned potential (PET-OMat) chose its cut and starting positions, from which r²SCAN relaxed it, with its middle held. A reconstruction may have been missed.", "The values leave out spin–orbit coupling.", "The remaining notes are on the crystal's structure and ground state.", "The magnetic orders were compared without spin–orbit coupling, which is strong on Ir, and can change which is lowest.", "r²SCAN can choose the wrong magnetic order, or give one to a crystal that really has none."], "caution": "Some of these results are doubtful; see the notes after them.", "values": {"mean_surface_energy_J_per_m2": 0.97, "ionisation_energy_eV": [3.86, 3.74], "electron_affinity_eV": [3.47, 3.35], "ionisation_energy_hse06_eV": [4.71, 4.6], "electron_affinity_hse06_eV": [3.13, 3.01], "filled_surface_states_above_valence_top_eV": 0.19, "mean_tensile_surface_stress_averaged_over_directions_N_per_m": -0.3, "outer_atoms_move_out_from_slab_middle_A": [{"Li": -0.51}, {"Li": -0.39}], "moment_within_spheres_of_topmost_atoms_μB": [{"Ir": 0.78}, {"Ir": 0.73}], "their_moment_within_spheres_in_the_crystal_μB": [{"Ir": 0.8}, {"Ir": 0.8}]}, "structure": {"cell": {"a": 5.528, "b": 5.627, "c": 9.566, "beta": 124.04}, "sites": [["Li", "2a", 0, 0, 0], ["La", "4e", 0.2366, 0.0505, 0.7456], ["Ir", "2d", 0.5, 0, 0.5], ["O", "4e", 0.1663, 0.1993, 0.4558], ["O", "4e", 0.2679, 0.7203, 0.4592], ["O", "4e", 0.3325, 0.0171, 0.2541]], "relaxed_in": "r²SCAN", "starting_structure": "a measured one from the Crystallography Open Database", "slab": {"atoms": 200, "thickness_A": 22.9, "surface_cell": {"a": 5.53, "b": 19.45, "gamma": 89.0}}}, "ground_state": {"method": "r²SCAN", "program": "dft", "energy_above_hull_meV_per_atom": 0, "magnetic_order": "antiferromagnetic"}, "notes_on_the_results": {"notes": ["Those differ slightly, which adds to the error of any difference between the runs, and can by itself fail a check.", "Another cut of this face gives 0.98 J/m², as the mean of its two sides.", "The remaining notes are on the crystal's structure and ground state.", "The ground state's band edges weren't searched for again with spin–orbit coupling, so its gap with that may be too wide.", "Without a U, the gap in r²SCAN of a compound with moments on an open d shell can be several times too narrow.", "By the formula's charges, its Ir has four 5d electrons, and in an octahedron spin–orbit coupling usually leaves such an ion with no moment (J = 0). So the real crystal may well have no moments on Ir, and no order of them. In our tests K₂OsBr₆ and Ba₂YIrO₆ kept their moments even with the coupling, though both are really non-magnetic (Warzanowski et al., doi:10.1103/PhysRevB.108.125120, 2023; and Hammerath et al., arXiv:1707.06027, 2017)."]}, "run_times": {"this_property": ["The learned potential PET-OMat, first guess at the structure, which DFT may not use (40 atoms): 14 s on 4 vCPUs (AMD EPYC).", "The learned potential PET-OMat, screening and relaxations of candidate slabs, 4 runs: from 2.0 min (at most 96 atoms, 1 face) to 13 min (at most 200 atoms, 10 faces) on 16 vCPUs (AMD EPYC), summing to 22 min.", "r²SCAN single point, 18 runs (spin-polarised): from 50 s (40 atoms, 9 k-points, cell with vacuum) to 46 min (200 atoms, 12 k-points, cell with vacuum) on 16 vCPUs, summing to 2.1 h.", "r²SCAN single point, 5 runs (spin-polarised, cell with vacuum): from 10 min to 27 min (both of those: 200 atoms, 30 k-points) on 32 vCPUs (Intel Xeon), summing to 86 min.", "r²SCAN relaxation in a fixed cell, 9 runs (spin-polarised, cell with vacuum): from 57 s (40 atoms, 12 k-points, 8 steps) to 22 min (80 atoms, 28 k-points, 11 steps) on 16 vCPUs, summing to 70 min.", "r²SCAN relaxation in a fixed cell, 3 runs (spin-polarised, cell with vacuum): from 17 min (200 atoms, 8 k-points, 8 steps) to 41 min (120 atoms, 28 k-points, 15 steps) on 32 vCPUs (Intel Xeon), summing to 87 min.", "HSE06 single point with band energies (40 atoms, 18 k-points, bands at 3 k-points, spin-polarised): 2.5 min on 32 vCPUs (Intel Xeon).", "r²SCAN single point with band energies, 5 runs (spin-polarised): from 26 s (40 atoms, 18 k-points, bands at 1 k-point) to 49 min (200 atoms, 12 k-points, bands at 14 k-points, cell with vacuum) on 16 vCPUs (Intel Xeon), summing to 81 min.", "HSE06 single point (120 atoms, 8 k-points, spin-polarised, cell with vacuum): 22 min on 32 vCPUs (AMD EPYC).", "HSE06 single point, 3 runs (spin-polarised, cell with vacuum): from 5.3 min (80 atoms, 6 k-points) to 28 min (120 atoms, 3 k-points) on 16 vCPUs, summing to 40 min.", "r²SCAN single point, with its SCF unconverged (120 atoms, 18 k-points, spin-polarised, cell with vacuum): 2.4 h on 16 vCPUs (Intel Xeon).", "r²SCAN single point, 3 runs (120 atoms, spin-polarised, cell with vacuum): from 2.3 h to 3.0 h (both of those: 50 k-points) on 32 vCPUs (Intel Xeon), summing to 8.0 h.", "r²SCAN single point (120 atoms, 18 k-points, spin-polarised, cell with vacuum): 1.8 h on 16 vCPUs (Intel Xeon).", "Together these used 519 vCPU-hours.", "These runs were for 5 cuts of its faces together."]}}